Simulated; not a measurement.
{"formula": "Sc8Zn2In", "space_group": "C2/m", "property": "Bader charges", "method": {"name": "r²SCAN, with Bader's analysis of the density", "program": "our DFT code", "known_error": "In our tests on over 100 crystals, our DFT code's and VASP's mean charges of an element differed by 0.01 e in the median, and by about 0.3 e at most, in perchlorates, where our DFT code's match a calculation with all the electrons."}, "notes": ["A Bader charge is not an oxidation state: in a salt it's usually smaller, and in an alloy it also counts how the atoms share the space.", "Our own script averages the atoms' charges, and gives any maximum of the density on a bond between two like atoms of a non-metal or metalloid to those atoms.", "Electrons between the atoms, as in an electride, count as an atom's unless the density has a maximum there."], "caution": "Some of these results are doubtful; see the notes after them.", "values": {"mean_charges_e": {"Sc": null, "Zn": -2.35, "In": -2.31}, "mean_basin_volumes_Å3": {"Sc": 16.4, "Zn": 32.1, "In": 41.5}, "electrons_outside_the_atoms_per_formula_unit": null}, "structure": {"cell": {"a": 15.137, "b": 4.744, "c": 7.597, "beta": 117.36}, "sites": [["Sc", "4i", 0.1059, 0, 0.4655], ["Sc", "4i", 0.1875, 0, 0.9601], ["Sc", "4i", 0.3429, 0, 0.781], ["Sc", "4i", 0.4422, 0, 0.2707], ["Zn", "4i", 0.2885, 0, 0.3714], ["In", "2a", 0, 0, 0]], "relaxed_in": "r²SCAN", "starting_structure": "a calculated one from the Alexandria database"}, "ground_state": {"method": "r²SCAN", "program": "our DFT code", "energy_above_hull_meV_per_atom": 49, "magnetic_order": "ferromagnetic", "kind_of_order_is_decided_in_this_method": false}, "notes_on_the_results": {"notes": ["The density has maxima away from the nuclei, whose 0.82 electrons per formula unit belong to no atom.", "Some are so faint that a small change of the density could remove them. Sc has +0.98 e with them and about +0.88 without, so its charge is not settled.", "The basins leave out 2% of the cell, where the density is under 0.001 electrons per bohr³ or belongs to no atom.", "The remaining notes are on the crystal's structure and ground state.", "The magnetic order is undecided, since the lowest states are too close to rank with confidence. DFT often gives a metal weak moments that the real one lacks, so this one's may not be real."]}, "run_times": {"this_property": ["Our DFT code, r²SCAN single point with Bader charges (11 atoms, 384 k-points, spin-polarised): 91 s on 16 vCPUs (AMD EPYC)."]}}